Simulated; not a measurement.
{"material": "CdS/GaAs₀.₅Sb₀.₅ on InP(110)", "family": "junctions between semiconductors of different families", "design": {"substrate": "InP", "face": "110", "first": "CdS", "second": "GaAs0.5Sb0.5"}, "junction": "CdS/GaAs₀.₅Sb₀.₅ on InP(110)", "substrate": "InP", "face": "110", "method": "VASP. Each layer is strained to the substrate's lattice and relaxed in r²SCAN+rVV10. Its band edges are HSE06's, plus the shift that spin–orbit coupling gives the valence edge in r²SCAN. A superlattice of the two, relaxed in r²SCAN, lines them up. An alloy's conduction edge is the centre of its lowest unfolded valley. Its valence edge comes from the centre of its cell's three top levels, split again by the standard three-band formula, with its parents' calculated splitting under this strain and the cell's own strength of spin–orbit coupling.", "check_against_measurements": {"summary": "Against 14 measured junctions between families, the barrier for holes missed by 0.38 eV on average and by up to 0.75. Ten have germanium or its tin alloy as one side, six of them from one laboratory, and all ten steps came out too large in size. Only two join a III–V to a II–VI, and both came out about 0.2 eV too small. The other two, with silicon and copper chloride, came out 0.6 eV too small, and silicon-rich layers were left out of these rules after that was seen. Ten were measured on (001), where the offset depends on the interface's make-up, and all were calculated on (110). Barriers for electrons missed by 0.34 on average, their changes were no better than predicting none, and the gaps weren't scored.", "properties": {"barrier for holes": {"bar": "missed, with values 0.38 eV off on average against a bar of 0.34, though its error in a change is 0.17 where predicting no change has 0.49", "least_change_taken_as_resolved": "0.65 eV"}}, "failed": {"barrier for electrons": "an error in a change of 0.34 eV, against a bar of 0.17 and 0.33 for predicting no change"}}, "limits": "The atoms are at rest and the interfaces abrupt. Each layer is taken as coherent and uniform, whether or not it could be grown so. This method's gaps are mostly too small, by up to about 0.3 eV in cubic III–V compounds, 0.5 in cubic II–VI ones and 0.9 in ZnO, so it can close a narrow gap that is really open. Real interfaces between families mix and dope each other, which is left out. Against the centre of the top levels in cells of 256 atoms, in r²SCAN without spin–orbit coupling, an alloy's valence edge was mostly within 0.04 eV, but up to 0.12 too low in alloys of very unlike anions, whose highest, partly localised level lay up to 0.18 above it. The small cell also mixes the valleys, so the conduction edge can lie 0.3 eV above the cell's lowest level, and is then uncertain by about 0.1.", "definition": "A barrier is the step in energy that a carrier meets in passing from the first layer into the second, as the mean of the superlattice's two interfaces. For electrons it is the second layer's conduction edge less the first's, and for holes the first layer's valence edge less the second's.", "barriers_eV": {"HSE06": {"electrons": 0.436, "holes": -1.634}, "HSE06 with spin–orbit coupling": {"electrons": 0.436, "holes": -1.796}}, "alignment_as_calculated": "of type II, with electrons in the first layer and holes in the second, whose edges lie 0.29 eV apart (within the method's error of touching), though its smaller barrier is near enough to zero for the method's error to change the type", "first_layer": {"material": "CdS", "cell": "four atoms", "unstrained_a_by_Vegards_law_A": 5.863, "mean_strain_in_plane_percent": 0.38, "strain_along_growth_axis_percent": -0.43, "mean_tensile_stress_in_plane_GPa": 0.3, "mean_bond_lengths_A": {"Cd–S": 2.541}, "band_gap_eV": {"HSE06": 2.094, "HSE06 with spin–orbit coupling": 2.087}, "HSE06_valleys_above_conduction_edge_eV": {"Γ": [-0.0], "L": [1.93, 1.93, 1.98, 1.98], "X": [2.35, 2.35, 2.36], "Δ": [2.46, 2.46, 2.47]}, "r2SCAN_splitting_of_top_two_valence_bands_eV": 0.024, "structure_before_relaxing": {"cell_A": [[4.161, 0.0, 0.0], [0.0, 5.885, 0.0], [0.0, 0.0, 4.136]], "symbols": ["Cd", "S", "Cd", "S"], "positions_A": [[0.0, 0.0, 1.034], [0.0, 1.471, 3.102], [2.081, 2.942, 3.102], [2.081, 4.414, 1.034]]}, "structure_after_relaxing": {"cell_A": [[4.161, 0.0, 0.0], [0.0, 5.885, 0.0], [0.0, 0.0, 4.128]], "symbols": ["Cd", "S", "Cd", "S"], "positions_A": [[0.0, -0.005, 1.032], [-0.0, 1.477, 3.096], [2.081, 2.937, 3.096], [2.081, 4.419, 1.032]]}}, "second_layer": {"material": "GaAs0.5Sb0.5", "cell": "one special quasirandom structure of 32 atoms", "unstrained_a_by_Vegards_law_A": 5.88, "mean_strain_in_plane_percent": 0.09, "strain_along_growth_axis_percent": -0.0, "mean_tensile_stress_in_plane_GPa": 0.2, "mean_bond_lengths_A": {"Ga–As": 2.476, "Ga–Sb": 2.624}, "band_gap_eV": {"HSE06": 0.896, "HSE06 with spin–orbit coupling": 0.726}, "HSE06_valleys_above_conduction_edge_eV": {"Γ": [0.0], "L": [0.33, 0.33, 0.34, 0.34], "Δ": [0.74, 0.74, 0.68], "X": [0.87, 0.87, 0.8]}, "splitting_of_top_two_valence_bands_from_its_parents_under_this_strain_eV": 0.006, "small_cells_own_highest_level_above_the_valence_edge_eV": 0.041, "structure_before_relaxing": {"cell_A": [[8.323, 0.0, 0.0], [0.0, 11.77, 0.0], [0.0, 0.0, 8.311]], "symbols": ["Ga", "As", "Ga", "As", "Ga", "As", "Ga", "As", "Ga", "Sb", "Ga", "As", "Ga", "As", "Ga", "Sb", "Ga", "Sb", "Ga", "As", "Ga", "As", "Ga", "Sb", "Ga", "Sb", "Ga", "Sb", "Ga", "Sb", "Ga", "Sb"], "positions_A": [[0.0, 0.0, 1.039], [0.0, 1.471, 3.117], [2.081, 2.942, 3.117], [2.081, 4.414, 1.039], [0.0, 0.0, 5.195], [0.0, 1.471, 7.272], [2.081, 2.942, 7.272], [2.081, 4.414, 5.195], [0.0, 5.885, 1.039], [0.0, 7.356, 3.117], [2.081, 8.828, 3.117], [2.081, 10.299, 1.039], [0.0, 5.885, 5.195], [0.0, 7.356, 7.272], [2.081, 8.828, 7.272], [2.081, 10.299, 5.195], [4.161, 0.0, 1.039], [4.161, 1.471, 3.117], [6.242, 2.942, 3.117], [6.242, 4.414, 1.039], [4.161, 0.0, 5.195], [4.161, 1.471, 7.272], [6.242, 2.942, 7.272], [6.242, 4.414, 5.195], [4.161, 5.885, 1.039], [4.161, 7.356, 3.117], [6.242, 8.828, 3.117], [6.242, 10.299, 1.039], [4.161, 5.885, 5.195], [4.161, 7.356, 7.272], [6.242, 8.828, 7.272], [6.242, 10.299, 5.195]]}, "structure_after_relaxing": {"cell_A": [[8.323, 0.0, 0.0], [0.0, 11.77, 0.0], [0.0, 0.0, 8.315]], "symbols": ["Ga", "As", "Ga", "As", "Ga", "As", "Ga", "As", "Ga", "Sb", "Ga", "As", "Ga", "As", "Ga", "Sb", "Ga", "Sb", "Ga", "As", "Ga", "As", "Ga", "Sb", "Ga", "Sb", "Ga", "Sb", "Ga", "Sb", "Ga", "Sb"], "positions_A": [[0.095, 0.101, 1.031], [0.037, 1.527, 3.082], [1.983, 3.034, 3.115], [2.052, 4.362, 1.012], [0.006, 0.204, 5.196], [0.027, 1.524, 7.305], [2.071, 2.942, 7.286], [2.04, 4.358, 5.229], [0.008, 5.783, 0.944], [0.034, 7.314, 3.094], [2.076, 8.941, 3.001], [2.042, 10.357, 0.996], [0.107, 5.882, 5.305], [0.043, 7.298, 7.315], [1.976, 8.827, 7.38], [2.051, 10.351, 5.225], [4.053, 0.001, 0.933], [4.139, 1.516, 3.092], [6.353, 2.942, 3.007], [6.277, 4.359, 1.002], [4.162, 0.106, 5.318], [4.129, 1.527, 7.318], [6.245, 2.85, 7.374], [6.268, 4.37, 5.22], [4.162, 5.681, 1.033], [4.121, 7.307, 3.083], [6.238, 8.827, 3.123], [6.267, 10.342, 1.006], [4.041, 5.778, 5.197], [4.133, 7.306, 7.305], [6.359, 8.714, 7.281], [6.277, 10.349, 5.238]]}}, "superlattice_before_relaxing": {"cell_A": [[8.323, 0.0, 0.0], [0.0, 11.77, 0.0], [0.0, 0.0, 33.142]], "symbols": ["Cd", "S", "Cd", "S", "Cd", "S", "Cd", "S", "Cd", "S", "Cd", "S", "Cd", "S", "Cd", "S", "Cd", "S", "Cd", "S", "Cd", "S", "Cd", "S", "Cd", "S", "Cd", "S", "Cd", "S", "Cd", "S", "Cd", "S", "Cd", "S", "Cd", "S", "Cd", "S", "Cd", "S", "Cd", "S", "Cd", "S", "Cd", "S", "Cd", "S", "Cd", "S", "Cd", "S", "Cd", "S", "Cd", "S", "Cd", "S", "Cd", "S", "Cd", "S", "Ga", "As", "Ga", "As", "Ga", "As", "Ga", "As", "Ga", "Sb", "Ga", "As", "Ga", "As", "Ga", "Sb", "Ga", "Sb", "Ga", "As", "Ga", "As", "Ga", "Sb", "Ga", "Sb", "Ga", "Sb", "Ga", "Sb", "Ga", "Sb", "Ga", "As", "Ga", "As", "Ga", "As", "Ga", "As", "Ga", "Sb", "Ga", "As", "Ga", "As", "Ga", "Sb", "Ga", "Sb", "Ga", "As", "Ga", "As", "Ga", "Sb", "Ga", "Sb", "Ga", "Sb", "Ga", "Sb", "Ga", "Sb"], "positions_A": [[0.0, 11.765, 1.032], [0.0, 1.477, 3.096], [2.081, 2.937, 3.096], [2.081, 4.419, 1.032], [0.0, 11.765, 5.16], [0.0, 1.477, 7.224], [2.081, 2.937, 7.224], [2.081, 4.419, 5.16], [0.0, 11.765, 9.288], [0.0, 1.477, 11.352], [2.081, 2.937, 11.352], [2.081, 4.419, 9.288], [0.0, 11.765, 13.416], [0.0, 1.477, 15.48], [2.081, 2.937, 15.48], [2.081, 4.419, 13.416], [0.0, 5.88, 1.032], [0.0, 7.362, 3.096], [2.081, 8.822, 3.096], [2.081, 10.304, 1.032], [0.0, 5.88, 5.16], [0.0, 7.362, 7.224], [2.081, 8.822, 7.224], [2.081, 10.304, 5.16], [0.0, 5.88, 9.288], [0.0, 7.362, 11.352], [2.081, 8.822, 11.352], [2.081, 10.304, 9.288], [0.0, 5.88, 13.416], [0.0, 7.362, 15.48], [2.081, 8.822, 15.48], [2.081, 10.304, 13.416], [4.161, 11.765, 1.032], [4.161, 1.477, 3.096], [6.242, 2.937, 3.096], [6.242, 4.419, 1.032], [4.161, 11.765, 5.16], [4.161, 1.477, 7.224], [6.242, 2.937, 7.224], [6.242, 4.419, 5.16], [4.161, 11.765, 9.288], [4.161, 1.477, 11.352], [6.242, 2.937, 11.352], [6.242, 4.419, 9.288], [4.161, 11.765, 13.416], [4.161, 1.477, 15.48], [6.242, 2.937, 15.48], [6.242, 4.419, 13.416], [4.161, 5.88, 1.032], [4.161, 7.362, 3.096], [6.242, 8.822, 3.096], [6.242, 10.304, 1.032], [4.161, 5.88, 5.16], [4.161, 7.362, 7.224], [6.242, 8.822, 7.224], [6.242, 10.304, 5.16], [4.161, 5.88, 9.288], [4.161, 7.362, 11.352], [6.242, 8.822, 11.352], [6.242, 10.304, 9.288], [4.161, 5.88, 13.416], [4.161, 7.362, 15.48], [6.242, 8.822, 15.48], [6.242, 10.304, 13.416], [0.095, 0.101, 17.542], [0.037, 1.527, 19.594], [1.983, 3.034, 19.627], [2.052, 4.362, 17.524], [0.006, 0.204, 21.708], [0.027, 1.524, 23.817], [2.071, 2.942, 23.797], [2.04, 4.358, 21.741], [0.008, 5.783, 17.456], [0.034, 7.314, 19.605], [2.076, 8.941, 19.513], [2.042, 10.357, 17.508], [0.107, 5.882, 21.817], [0.043, 7.298, 23.827], [1.976, 8.827, 23.891], [2.051, 10.351, 21.737], [4.053, 0.001, 17.445], [4.139, 1.516, 19.604], [6.353, 2.942, 19.519], [6.277, 4.359, 17.514], [4.162, 0.106, 21.829], [4.129, 1.527, 23.829], [6.245, 2.85, 23.886], [6.268, 4.37, 21.732], [4.162, 5.681, 17.544], [4.121, 7.307, 19.595], [6.238, 8.827, 19.634], [6.267, 10.342, 17.518], [4.041, 5.778, 21.708], [4.133, 7.306, 23.817], [6.359, 8.714, 23.792], [6.277, 10.349, 21.75], [0.095, 0.101, 25.858], [0.037, 1.527, 27.909], [1.983, 3.034, 27.942], [2.052, 4.362, 25.839], [0.006, 0.204, 30.023], [0.027, 1.524, 32.132], [2.071, 2.942, 32.113], [2.04, 4.358, 30.056], [0.008, 5.783, 25.771], [0.034, 7.314, 27.921], [2.076, 8.941, 27.828], [2.042, 10.357, 25.823], [0.107, 5.882, 30.132], [0.043, 7.298, 32.142], [1.976, 8.827, 32.206], [2.051, 10.351, 30.052], [4.053, 0.001, 25.76], [4.139, 1.516, 27.919], [6.353, 2.942, 27.834], [6.277, 4.359, 25.829], [4.162, 0.106, 30.145], [4.129, 1.527, 32.145], [6.245, 2.85, 32.201], [6.268, 4.37, 30.047], [4.162, 5.681, 25.86], [4.121, 7.307, 27.91], [6.238, 8.827, 27.95], [6.267, 10.342, 25.833], [4.041, 5.778, 30.024], [4.133, 7.306, 32.132], [6.359, 8.714, 32.108], [6.277, 10.349, 30.065]]}, "superlattice_after_relaxing": {"cell_A": [[8.323, 0.0, 0.0], [0.0, 11.77, 0.0], [0.0, 0.0, 33.142]], "symbols": ["Cd", "S", "Cd", "S", "Cd", "S", "Cd", "S", "Cd", "S", "Cd", "S", "Cd", "S", "Cd", "S", "Cd", "S", "Cd", "S", "Cd", "S", "Cd", "S", "Cd", "S", "Cd", "S", "Cd", "S", "Cd", "S", "Cd", "S", "Cd", "S", "Cd", "S", "Cd", "S", "Cd", "S", "Cd", "S", "Cd", "S", "Cd", "S", "Cd", "S", "Cd", "S", "Cd", "S", "Cd", "S", "Cd", "S", "Cd", "S", "Cd", "S", "Cd", "S", "Ga", "As", "Ga", "As", "Ga", "As", "Ga", "As", "Ga", "Sb", "Ga", "As", "Ga", "As", "Ga", "Sb", "Ga", "Sb", "Ga", "As", "Ga", "As", "Ga", "Sb", "Ga", "Sb", "Ga", "Sb", "Ga", "Sb", "Ga", "Sb", "Ga", "As", "Ga", "As", "Ga", "As", "Ga", "As", "Ga", "Sb", "Ga", "As", "Ga", "As", "Ga", "Sb", "Ga", "Sb", "Ga", "As", "Ga", "As", "Ga", "Sb", "Ga", "Sb", "Ga", "Sb", "Ga", "Sb", "Ga", "Sb"], "positions_A": [[0.003, 11.739, 0.877], [0.002, 1.243, 3.098], [2.076, 2.696, 3.043], [2.054, 4.21, 0.955], [0.002, 11.539, 5.169], [0.001, 1.253, 7.234], [2.077, 2.722, 7.192], [2.08, 4.19, 5.111], [0.0, 11.556, 9.316], [-0.003, 1.237, 11.407], [2.077, 2.697, 11.337], [2.077, 4.186, 9.276], [0.002, 11.546, 13.505], [0.021, 1.346, 15.56], [2.081, 2.894, 15.593], [2.081, 4.19, 13.391], [-0.001, 5.779, 0.952], [-0.002, 7.146, 3.109], [2.077, 8.606, 3.056], [2.057, 10.176, 1.009], [0.001, 5.656, 5.167], [-0.0, 7.135, 7.232], [2.077, 8.606, 7.211], [2.081, 10.077, 5.137], [0.0, 5.657, 9.303], [-0.002, 7.143, 11.367], [2.076, 8.611, 11.348], [2.076, 10.086, 9.281], [0.004, 5.637, 13.417], [0.032, 7.145, 15.502], [2.074, 8.738, 15.602], [2.078, 10.08, 13.423], [4.16, 11.688, 0.905], [4.161, 1.247, 3.099], [6.247, 2.691, 3.088], [6.274, 4.197, 1.004], [4.157, 11.544, 5.169], [4.158, 1.258, 7.23], [6.242, 2.715, 7.208], [6.24, 4.196, 5.139], [4.157, 11.548, 9.301], [4.161, 1.243, 11.378], [6.243, 2.702, 11.338], [6.242, 4.192, 9.28], [4.158, 11.54, 13.459], [4.135, 1.336, 15.504], [6.237, 2.844, 15.565], [6.238, 4.196, 13.392], [4.168, 5.68, 1.075], [4.162, 7.151, 3.161], [6.244, 8.612, 3.055], [6.269, 10.163, 1.0], [4.157, 5.656, 5.212], [4.158, 7.142, 7.262], [6.242, 8.6, 7.193], [6.24, 10.084, 5.131], [4.157, 5.651, 9.321], [4.16, 7.15, 11.375], [6.244, 8.611, 11.304], [6.243, 10.093, 9.251], [4.154, 5.646, 13.421], [4.129, 7.141, 15.512], [6.246, 8.63, 15.474], [6.243, 10.085, 13.37], [0.078, 0.198, 17.616], [0.034, 1.749, 19.575], [1.992, 3.258, 19.663], [2.066, 4.568, 17.588], [0.004, 0.425, 21.692], [0.025, 1.738, 23.803], [2.074, 3.151, 23.822], [2.039, 4.566, 21.772], [0.002, 5.918, 17.498], [0.038, 7.534, 19.592], [2.077, 9.166, 19.538], [2.056, 10.523, 17.521], [0.109, 6.093, 21.804], [0.045, 7.511, 23.818], [1.979, 9.041, 23.9], [2.047, 10.57, 21.755], [4.071, 0.126, 17.516], [4.142, 1.739, 19.596], [6.346, 3.174, 19.521], [6.259, 4.568, 17.517], [4.161, 0.316, 21.818], [4.133, 1.737, 23.82], [6.246, 3.067, 23.889], [6.27, 4.583, 21.739], [4.16, 5.896, 17.501], [4.12, 7.535, 19.55], [6.24, 9.038, 19.669], [6.255, 10.47, 17.513], [4.039, 5.983, 21.665], [4.135, 7.518, 23.78], [6.361, 8.929, 23.821], [6.281, 10.565, 21.776], [0.089, 0.308, 25.833], [0.04, 1.748, 27.864], [1.989, 3.253, 27.951], [2.055, 4.581, 25.85], [0.006, 0.422, 29.95], [0.013, 1.684, 32.046], [2.076, 3.049, 32.048], [2.036, 4.581, 30.076], [0.008, 5.996, 25.765], [0.041, 7.525, 27.911], [2.08, 9.156, 27.843], [2.043, 10.57, 25.832], [0.104, 6.122, 30.136], [0.028, 7.514, 32.147], [2.0, 8.949, 32.16], [2.051, 10.571, 30.067], [4.057, 0.212, 25.75], [4.141, 1.733, 27.899], [6.354, 3.161, 27.841], [6.276, 4.576, 25.833], [4.163, 0.321, 30.112], [4.147, 1.687, 32.122], [6.244, 2.993, 32.127], [6.271, 4.605, 30.05], [4.163, 5.902, 25.834], [4.117, 7.514, 27.899], [6.238, 9.023, 28.008], [6.264, 10.541, 25.878], [4.042, 6.0, 30.026], [4.155, 7.481, 32.157], [6.345, 8.921, 32.157], [6.28, 10.573, 30.116]]}, "run_times": ["r²SCAN+rVV10 relaxation of a strained layer in VASP, 2 runs (4 to 32 atoms): 118 to 2,269 s each on 16 vCPUs (AMD EPYC).", "r²SCAN and HSE06 levels of a strained layer in VASP, 2 runs (4 to 32 atoms): 110 to 2,403 s each on 16 vCPUs (AMD EPYC).", "r²SCAN levels of a strained layer, without and with spin–orbit coupling, in VASP, 2 runs (4 to 32 atoms): 64 to 965 s each on 16 vCPUs (AMD EPYC, Intel Xeon).", "r²SCAN relaxation of the superlattice in VASP, 2 runs (128 atoms): 2,161 to 5,201 s each on 60 vCPUs (AMD EPYC)."]}